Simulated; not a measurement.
{"formula": "Cs3Bi(PO4)2", "space_group": "P-3m1", "property": "spin–orbit splittings at the band edges", "method": {"name": "r²SCAN with spin–orbit coupling", "program": "dft", "known_error": "In our tests on 11 semiconductors with no atom heavier than tellurium, r²SCAN's split-off energies were typically 5% under the measured ones (in Carrier and Wei, arXiv:cond-mat/0403409), while its gaps are usually too narrow, and its spin splittings have had only one test against measurement (Sakano et al., arXiv:1205.3005)."}, "notes": ["The bands, and so the gap, were made self-consistent with spin–orbit coupling, with no atom moved.", "The crystal has an inversion, which with time reversal keeps every level twofold, so no band's spins are split.", "The remaining notes are on the crystal's structure and ground state.", "With spin–orbit coupling a gap in r²SCAN is usually too narrow, so it needn't be nearer the real one than the gap without."], "structure": {"cell": {"a": 5.862, "c": 8.64}, "sites": [["Cs", "1a", 0, 0, 0], ["Cs", "2d", "1/3", "2/3", 0.2316], ["Bi", "1b", 0, 0, 0.5], ["P", "2d", "1/3", "2/3", 0.7167], ["O", "2d", "1/3", "2/3", 0.893], ["O", "6i", 0.1888, 0.8112, 0.6571]], "relaxed_in": "r²SCAN", "starting_structure": "a calculated one, made by putting other elements into a structure from the Materials Project or the Crystallography Open Database and relaxing it with the learned potential PET-OMat"}, "values": {"r²SCAN_gap_without_the_coupling_eV": 4.24, "r²SCAN_gap_with_the_coupling_eV": 3.43, "valence_top_at": "H", "conduction_bottom_at": "A", "valence_spin_splitting_meV": 0, "valence_spin_splitting_coefficient_α_eV_Å": 0, "conduction_spin_splitting_meV": 0, "conduction_spin_splitting_coefficient_α_eV_Å": 0}, "ground_state": {"method": "r²SCAN", "program": "dft", "energy_above_hull_meV_per_atom": 17, "magnetic_order": "none"}, "notes_on_the_results": {"notes": ["Without the coupling, the conduction edge at A has three levels within 1.09 eV. With it, the second pair of levels there lies 1.77 eV higher than the first, and the third 2.39 eV higher. The closest fit to one threefold level has a split-off energy of 1.84 eV. That doesn't count as a value, since levels so far apart may be unrelated, and fit by chance.", "Without the coupling, the valence edge isn't a threefold level that lies clear of the other bands, so it gets no split-off energy.", "The remaining notes are on the crystal's structure and ground state.", "The crystal lies 17 meV per atom above another structure of this formula, one built by analogy with a form of Cs₃GdP₂O₈, in space group P2_1.", "Without spin–orbit coupling, a wide gap in r²SCAN of an oxide of Bi is typically within about 10% of the measured edge of absorption."]}, "run_times": {"this_property": ["r²SCAN+SOC single point with band energies (14 atoms, 36 k-points, with a search for the band edges over many further k-points): 10 s on 16 vCPUs (AMD EPYC)."]}}